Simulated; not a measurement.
{"formula": "Y2Zn3Ge", "space_group": "Fmmm", "property": "relaxed structure and formation energy", "method": {"name": "r²SCAN", "program": "dft", "known_error": "On alloys and other crystals with few anions or none in our tests, it missed measured formation enthalpies by 0.05 eV per atom and volumes by 1.5% on average. Its competing phases and elements may have used any of our builds. Put on one zero, their energies agreed within 0.13 meV per atom in nine of ten, but about one magnetic run in fifty ended in another state."}, "notes": ["A learned potential took the relaxation's first steps, and DFT finished it. No distortion of lower symmetry was looked for, except any that an order of spins or orbitals brings, so the crystal may be unstable against one.", "The hull is built from a list of measured and predicted phases of these elements, in the same method. Most of those were relaxed by a learned potential and then loosely by DFT, which in a few left the potential's cell as it was.", "In our tests the cohesive energies of 22 transition metals missed by 0.4 eV per atom on average, and a compound carries its elements' errors in proportion.", "The states at the Fermi level are averaged over about 0.1 eV.", "A label such as Y1 counts that element's sites, in the structure's order.", "The formation energy is relative to hcp Y (ferromagnetic in r²SCAN, unlike the real metal; the moments lower that metal by about 40 meV per Y atom), hcp Zn and diamond Ge.", "Our list of phases has no other structure of this formula, so none was compared."], "values": {"formation_energy_eV_per_atom": -0.603, "energy_above_hull_meV_per_atom": 20, "cohesive_energy_eV_per_atom": 3.36, "band_gap_eV": 0.0, "states_at_fermi_level_per_eV_per_atom": 0.59, "unenhanced_sommerfeld_coefficient_mJ_per_K2_per_mol_of_atoms": 1.4, "density_g_per_cm3": 6.22, "volume_Å3_per_atom": 19.88, "magnetic_order": "none", "dimensions_of_bonding": 3, "is_polar": false, "nearest_neighbours_Å": {"Zn–Zn": 2.46, "Zn–Ge": 2.51, "Y–Zn": 3.08, "Y–Ge": 3.1}, "neighbours": {"Y1": "4 Ge at 3.10 Å, 8 Zn at 3.11 Å and 2 Y at 3.69 Å", "Y2": "10 Zn (2 at 3.08, 4 at 3.09 and 4 at 3.11 Å), 2 Ge at 3.11 Å and 2 Y at 3.68 and 3.71 Å", "Zn1": "2 Zn at 2.48 Å, 1 Ge at 2.52 Å and 6 Y (2 at 3.08 and 4 at 3.11 Å)", "Zn2": "2 Zn at 2.46 and 2.48 Å, 1 Ge at 2.51 Å and 6 Y (2 at 3.09 and 4 at 3.11 Å)", "Ge": "3 Zn (2 at 2.51 and 1 at 2.52 Å) and 6 Y (4 at 3.10 and 2 at 3.11 Å)"}, "lowest_mixture_of_other_formulas": [{"formula": "Y2Zn5Ge", "space_group": "Cmcm", "share_of_atoms": 0.606, "formation_energy_eV_per_atom": -0.537, "structure_is_from": "Alexandria"}, {"formula": "Y4Ge3", "space_group": "I-43d", "share_of_atoms": 0.212, "formation_energy_eV_per_atom": -1.013, "structure_is_by_analogy": true}, {"formula": "YZn2", "space_group": "Imma", "share_of_atoms": 0.182, "formation_energy_eV_per_atom": -0.453, "structure_is_by_analogy": true}], "energy_above_that_mixture_meV_per_atom": 20}, "structure": {"cell": {"a": 7.387, "b": 8.637, "c": 14.954}, "sites": [["Y", "8f", 0.25, 0.25, 0.25], ["Y", "8g", 0.249, 0, 0], ["Zn", "8i", 0, 0, 0.1651], ["Zn", "16m", 0, 0.2492, 0.0823], ["Ge", "8i", 0, 0, 0.3333]], "relaxed_in": "r²SCAN", "before_relaxation": {"source": "a calculated one from the Alexandria database", "space_group": "Fmmm", "cell": {"a": 7.264, "b": 8.774, "c": 15.195}, "sites": [["Y", "8f", 0.25, 0.25, 0.25], ["Y", "8g", 0.2477, 0, 0], ["Zn", "8i", 0, 0, 0.1654], ["Zn", "16m", 0, 0.2495, 0.0822], ["Ge", "8i", 0, 0, 0.3335]]}}, "notes_on_the_results": {"notes": ["The relaxed crystal is itself among the listed phases, one from Alexandria.", "No lower state came from starting with parallel or opposed spins."]}, "run_times": {"relaxation_and_ground_state": ["The learned potential PET-MAD, first guess at the structure, which DFT may not use (12 atoms): 13 s on 4 vCPUs (AMD EPYC).", "r²SCAN single point, 7 runs (12 atoms): from 10 s (128 k-points, light settings) to 29 s (128 k-points, spin-polarised, light settings) on 4 vCPUs (AMD EPYC), summing to 2.5 min.", "r²SCAN single point, 4 runs: from 9 s (12 atoms, 384 k-points) to 15 s (24 atoms, 64 k-points, spin-polarised, light settings) on 16 vCPUs (AMD EPYC), summing to 47 s.", "r²SCAN relaxation, 2 runs (12 atoms, 5 steps): 13 s (189 k-points) and 16 s (384 k-points) on 16 vCPUs (AMD EPYC).", "r²SCAN single point with band energies (12 atoms, 192 k-points, bands at 193 k-points): 16 s on 16 vCPUs (AMD EPYC).", "Together these used 35 vCPU-minutes."]}}